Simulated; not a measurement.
{"formula": "PtIr2(NH3)10Cl10", "space_group": "C2/m", "property": "effective masses", "method": {"name": "r²SCAN+rVV10 without spin–orbit coupling or phonons, as the bare bands' conductivity masses, averaged over each edge's carriers at 300 K", "program": "The DFT code and BoltzTraP2 26.3.1"}, "notes": ["A carrier's mass is the harmonic mean over directions.", "The distance to the next band is the least at one k-point, among the states within 0.1 eV of the edge.", "A density-of-states mass gives the effective density of states at 300 K, and can lie under the conductivity mass where a band isn't parabolic.", "Spin–orbit coupling on its heavy atoms can change the masses markedly.", "Values are capped at 50 mₑ. A heavier mass is only rough, and the interpolation's noise can make it far too light.", "Coordinates of k are in the reciprocal axes of the conventional cell.", "The remaining notes are on the crystal's structure and ground state.", "With spin–orbit coupling a gap in r²SCAN+rVV10 is usually too narrow, so it needn't be nearer the real one than the gap without."], "caution": "Some of these results are doubtful; see the notes after them.", "structure": {"cell": {"a": 11.046, "b": 7.831, "c": 13.309, "beta": 99.86}, "sites": [["Pt", "2a", 0, 0, 0], ["Ir", "4i", 0.3296, 0, 0.6991], ["N", "4i", 0.5039, 0, 0.7867], ["N", "8j", 0.1138, 0.3114, 0.3942], ["N", "8j", 0.2329, 0.315, 0.2093], ["H", "4i", 0.4304, 0, 0.2596], ["H", "8j", 0.0196, 0.3967, 0.834], ["H", "8j", 0.0232, 0.2777, 0.378], ["H", "8j", 0.1293, 0.35, 0.4689], ["H", "8j", 0.1802, 0.2977, 0.1391], ["H", "8j", 0.1631, 0.201, 0.3927], ["H", "8j", 0.1817, 0.1515, 0.8038], ["H", "8j", 0.2582, 0.3015, 0.7556], ["Cl", "4g", 0, 0.2958, 0], ["Cl", "4i", 0.0084, 0, 0.1774], ["Cl", "4i", 0.1308, 0, 0.5987], ["Cl", "4i", 0.2146, 0, 0.0232], ["Cl", "4i", 0.3182, 0, 0.3773]], "relaxed_in": "r²SCAN+rVV10", "starting_structure": "a measured one from the Crystallography Open Database"}, "values": {"electron_mass_mₑ": 0.62, "electron_masses_by_direction_mₑ": {"along b": 0.25, "along a": 1.3, "normal to the ab plane": "over 50"}, "electron_density_of_states_mass_mₑ": 1.4, "effective_density_of_conduction_states_at_300_K_per_cm3": 4.2e+19, "conduction_bottom_at": "zone-boundary point k = (1, 0, 0)", "distance_to_the_next_conduction_band_eV": 0.46, "hole_mass_mₑ": 11, "hole_masses_by_direction_mₑ": {"at 3° from a": 6.7, "along b": 12, "at 3° from the normal to the ab plane": 24}, "hole_density_of_states_mass_mₑ": 9.4, "effective_density_of_valence_states_at_300_K_per_cm3": 7.3e+20, "valence_top_at": "zone-boundary point k = (1, 0, 0)", "distance_to_the_next_valence_band_eV": 0.0}, "ground_state": {"method": "r²SCAN+rVV10", "program": "dft", "energy_above_hull_meV_per_atom": 24, "magnetic_order": "none"}, "notes_on_the_results": {"notes": ["Electrons, whose edge lies at the zone-boundary point k = (1, 0, 0): 0.25 mₑ along b, 1.33 along a and 1700 normal to the ab plane, with a harmonic mean of 0.62. Their density-of-states mass, with all bands and valleys, is 1.41 mₑ. At the edge's own wavevector, the next band lies 0.56 eV higher. Among the states within 0.1 eV of the edge, that vertical distance falls to about 0.46 eV.", "The gap of these bands, 0.73 eV, is well under HSE06's with spin–orbit coupling, 1.67, so a light band's mass is probably too light.", "The remaining notes are on the crystal's structure and ground state.", "In our tests on crystals of molecules, so narrow a gap in r²SCAN+rVV10 was typically 25 to 40% narrower than HSE06's."], "on_the_method": {"known_error": "We have no test on crystals of molecules or on bands as narrow as its holes', whose masses depend strongly on the functional, and whose real carriers often hop as small polarons."}}, "run_times": {"this_property": ["r²SCAN+rVV10 single point with band energies, 5 runs (53 atoms, 42 k-points): from 25 s (bands at 34 k-points) to 97 s (bands at 252 k-points) on 16 vCPUs, summing to 5.4 min.", "BoltzTraP2, band interpolation and Boltzmann transport (53 atoms, 7 bands, 417 irreducible k-points): 5 s on 4 vCPUs (Intel Xeon).", "Together these used 86 vCPU-minutes."]}}